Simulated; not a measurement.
{"formula": "KSb(PO4)2", "space_group": "R-3", "property": "Bader charges", "method": {"name": "r²SCAN, with Bader's analysis of the density", "program": "our DFT code", "known_error": "In our tests on over 100 crystals, our DFT code's and VASP's mean charges of an element differed by 0.01 e in the median, and by about 0.3 e at most, in perchlorates, where our DFT code's match a calculation with all the electrons."}, "notes": ["Sites are numbered by element in the order of the structure's list, and are given only where an element's atoms differ by 0.05 e or more.", "A Bader charge is not an oxidation state: in a salt it's usually smaller, and in an alloy it also counts how the atoms share the space.", "Our own script averages the atoms' charges, and gives any maximum of the density on a bond between two like atoms of a non-metal or metalloid to those atoms.", "The values leave out spin–orbit coupling.", "The remaining notes are on the crystal's structure and ground state.", "The gap in r²SCAN is typically 20 to 30% too narrow, by our tests."], "values": {"mean_charges_e": {"K": 0.91, "Sb": 3.25, "P": 3.88, "O": -1.49}, "charges_of_unlike_sites_e": {"O1": -1.54, "O2": -1.47}, "mean_basin_volumes_Å3": {"K": 22.1, "Sb": 8.4, "P": 2.9, "O": 16.1}}, "structure": {"cell": {"a": 4.784, "c": 25.423}, "sites": [["K", "3a", 0, 0, 0], ["Sb", "3b", 0, 0, 0.5], ["P", "6c", 0, 0, 0.2355], ["O", "6c", 0, 0, 0.2936], ["O", "18f", 0.017, 0.3787, 0.8792]], "relaxed_in": "r²SCAN", "starting_structure": "a calculated one from the Materials Project"}, "ground_state": {"method": "r²SCAN", "program": "our DFT code", "energy_above_hull_meV_per_atom": 0, "magnetic_order": "none"}, "run_times": {"this_property": ["Our DFT code, r²SCAN single point with Bader charges (12 atoms, 256 k-points): 13 s on 4 vCPUs (AMD EPYC)."]}}